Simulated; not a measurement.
{"formula": "CuGa3As2Te2", "space_group": "P-4m2", "property": "point defect", "of": {"defect": "Mg on Ga's site", "site": ["Ga", "2f", 0.5, 0.5, 0.2653]}, "method": {"name": "r²SCAN+rVV10 supercell at one k-point, searched from several starting structures in PBEsol, corrected for its size, and set against HSE06's band edges", "program": "VASP 6.6.1, with our DFT code for the band edges and the permittivity, and pydefect 0.10.1 for the correction", "known_error": "Twenty-four acceptors' levels were 0.26 eV from measured ones on average, and mostly too deep; formation energies were 0.5 eV off for Schottky and Frenkel pairs, nearly all in halides, and a like calculation of neutral oxygen vacancies was 0.8 eV off."}, "notes": ["Charges from +1 to −1 were calculated, in a supercell of 64 atoms whose images lie 11.6 Å apart. There, at one mean-value k-point, away from Γ, VASP relaxed eight defect structures with PBEsol, and then, with r²SCAN+rVV10, the best at each charge that the defect held. A relaxation stops, often at its first step in the second functional, once it is predicted to gain under 4 meV more in the first or 8 meV in the second, and that gain is counted. One that runs out of steps may have up to 50 meV left. The size correction (after Kumagai and Oba) uses a static permittivity of 12.3 to 12.5 by axis, from our DFT code's perturbation theory with r²SCAN. That functional gives this crystal a direct gap of only 0.42 eV, so the permittivity is a rough one, from a coarse k-mesh that avoids the points of high symmetry. Of two sites it is on the one that is lowest at a charge of −1, by 0.11 eV in PBEsol. Its other charges were started only there, and on another site its levels may differ.", "Only the nearest neighbours are listed, so longer bonds may be left out.", "The remaining notes are on the crystal's structure and ground state.", "r²SCAN+rVV10 puts Cu's and Ag's filled d levels too high, so such a compound's gap is typically 0.6 to 1.1 eV too narrow, and can close.", "With spin–orbit coupling a gap in r²SCAN+rVV10 is usually too narrow, so it needn't be nearer the real one than the gap without."], "values": {"host_band_gap_eV": 0.93, "stable_charges": [0, -1], "transition_levels": [{"charges": "0/-1", "above_valence_band_eV": 0.04, "below_conduction_band_eV": 0.9, "kind": "shallow acceptor"}], "formation_energy_with_fermi_level_at_valence_band_top_eV": {"0": 0.8, "-1": 0.83}, "formation_energy_with_fermi_level_in_mid_gap_eV": 0.36, "growth_for_these_energies": {"favours_the_defect": "most", "chemical_potentials_from_elements_at_0_K_eV": {"Mg": -1.86, "Ga": -0.88}, "in_equilibrium_with": ["the phases into which the crystal would decompose, in its place", "elemental As", "elemental Cu", "solid GaAs from the Materials Project", "solid CuGaTe₂ from the Materials Project", "solid MgTe from the Materials Project"]}}, "structure": {"cell": {"a": 4.098, "c": 11.733}, "sites": [["Cu", "1a", 0, 0, 0], ["Ga", "1d", 0, 0, 0.5], ["Ga", "2f", 0.5, 0.5, 0.2653], ["As", "2g", 0, 0.5, 0.3822], ["Te", "2g", 0, 0.5, 0.8742]], "relaxed_in": "r²SCAN+rVV10", "starting_structure": "a calculated one, made by putting other elements into a structure from the Materials Project or the Crystallography Open Database and relaxing it with the learned potential PET-OMat"}, "ground_state": {"method": "r²SCAN+rVV10", "program": "our DFT code", "energy_above_hull_meV_per_atom": 16, "magnetic_order": "none"}, "notes_on_the_results": {"notes": ["Aligned by the mean electrostatic potential, HSE06's valence-band top lies 0.34 eV below r²SCAN+rVV10's, and its conduction-band bottom 0.20 eV above r²SCAN+rVV10's, whose gap is 0.40 eV with the supercell's settings. These values leave out spin–orbit coupling, which narrows the ground state's gap by 0.12 eV. Unless it is said below, a deep level stays put while those edges move, so its depth changes by that edge's shift.", "The level (0/−1) is shallow: no deeper state of its hole was found by a search that began in PBEsol, and a hydrogen-like model with a calculated band mass of 0.4 free-electron masses binds it by roughly 0.035 eV.", "At a charge of −1, it has 2 As at 2.55 Å and 2 Te at 2.69 Å, where Ga had 2 As at 2.47 Å and 2 Te at 2.62 Å.", "These energies put the crystal 16 meV per atom above its competing phases of other formulas, which is within the functional's error, so it is taken as level with them, which narrows the chemical potentials' range or fixes them.", "With the Fermi level less than 0.10 eV below the conduction-band bottom its energy is below zero, so it would form until it had pushed the Fermi level back."]}, "run_times": {"this_property": ["Our DFT code, r²SCAN single point, 2 runs (8 atoms): 11 s (50 k-points) and 14 s (196 k-points) on 4 vCPUs (AMD EPYC).", "Our DFT code, r²SCAN single point with band energies, 3 runs (8 atoms): from 11 s (147 k-points, bands at 4 k-points) to 30 s (128 k-points, bands at 85 k-points) on 4 vCPUs (AMD EPYC), summing to 54 s.", "Our DFT code, HSE06 single point with band energies (8 atoms, 147 k-points, bands at 3 k-points): 2.0 min on 16 vCPUs (AMD EPYC).", "Our DFT code, HSE06 single point (8 atoms, 147 k-points): 60 s on 16 vCPUs (AMD EPYC).", "Our DFT code, r²SCAN DFPT permittivity and Born charges with their ground state (8 atoms, 50 k-points): 6.3 min on 4 vCPUs (AMD EPYC).", "Our DFT code, r²SCAN DFPT Γ-point phonons with their ground state (8 atoms, 50 k-points): 22 min on 4 vCPUs (AMD EPYC).", "pydefect, finite-size charge corrections, 7 runs: 2 to 4 s each on 4 vCPUs (AMD EPYC), summing to 16 s.", "Its runs, timed or not, include those on the perfect crystal, and any on an element, but not those behind its hull of competing phases."]}}